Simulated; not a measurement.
{"formula": "RbSrTiF6", "space_group": "Imma", "property": "effective masses", "method": {"name": "r²SCAN+U without spin–orbit coupling or phonons, as the bare bands' conductivity masses, averaged over each edge's carriers at 300 K", "program": "The DFT code and BoltzTraP2 26.3.1"}, "notes": ["A carrier's mass is the harmonic mean over directions.", "The distance to the next band is the least at one k-point, among the states within 0.1 eV of the edge.", "A density-of-states mass is that of one band with both spins which would hold as many carriers.", "The moments are held in their order, which a real crystal may have lost at 300 K. Another order, even of nearly the same energy, can halve or double a heavy mass.", "Values are capped at 50 mₑ. A heavier mass is only rough, and the interpolation's noise can make it far too light.", "These masses can depend strongly on the U, and with the same U two codes differed by a quarter in one of our tests. Real carriers in such a crystal may hop as small polarons, which are left out.", "Coordinates of k are in the reciprocal axes of the conventional cell.", "The remaining notes are on the crystal's structure and ground state.", "In our tests on five chlorides and bromides, the gap in r²SCAN with a U was up to 1.5 eV too narrow. We have tested no fluoride, whose gap may be several eV too narrow.", "r²SCAN+U can choose the wrong magnetic order, or give one to a crystal that really has none.", "A U can give moments to a compound with one d electron that really has none, as it does the metal SrVO₃, and VO₂, whose ions really pair."], "caution": "Some of these results are doubtful; see the notes after them.", "values": {"electron_mass_mₑ": 12, "electron_masses_by_direction_mₑ": {"along a": 4.1, "along c": "over 50", "along b": "over 50"}, "electron_density_of_states_mass_mₑ": 12, "effective_density_of_conduction_states_at_300_K_per_cm3": 1e+21, "conduction_bottom_at": "zone-boundary point k = (0, 0, 1)", "distance_to_the_next_conduction_band_of_its_spin_eV": 0.1, "distance_to_the_conduction_bottom_of_the_other_spin_eV": 0.61, "hole_mass_mₑ": "over 50", "hole_masses_by_direction_mₑ": {"along a": 31, "along b": "over 50", "along c": "over 50"}, "hole_density_of_states_mass_mₑ": 20, "effective_density_of_valence_states_at_300_K_per_cm3": 2.3e+21, "valence_top_at": "zone-boundary point k = (0.5, 0, 0.5)", "distance_to_the_next_valence_band_of_its_spin_eV": 0.0, "distance_to_the_valence_top_of_the_other_spin_eV": "over 3"}, "structure": {"cell": {"a": 7.525, "b": 7.932, "c": 10.287}, "sites": [["Rb", "4e", 0, 0.25, 0.5962], ["Sr", "4a", 0, 0, 0], ["Ti", "4c", 0.25, 0.25, 0.25], ["F", "4e", 0, 0.25, 0.1743], ["F", "4e", 0, 0.25, 0.8754], ["F", "16j", 0.215, 0.073, 0.3783]], "relaxed_in": "r²SCAN+U (U = 1.4 eV on Ti)", "starting_structure": "a calculated one from the Alexandria database"}, "ground_state": {"method": "r²SCAN+U", "program": "dft", "energy_above_hull_meV_per_atom": 47, "magnetic_order": "ferromagnetic", "kind_of_order_is_decided_in_this_method": false}, "notes_on_the_results": {"notes": ["Electrons, whose edge lies at the zone-boundary point k = (0, 0, 1): 4.10 mₑ along a, 2100 along c and 2400 along b, with a harmonic mean of 12.2. Their density-of-states mass, that of one band with both spins which would hold as many carriers as all their valleys do, is 11.8 mₑ. At the edge's own wavevector, the next band of its spin lies 0.25 eV higher. Among the states within 0.1 eV of the edge, that vertical distance falls to about 0.10 eV. The other spin's edge lies about 0.61 eV higher.", "Holes, whose edge lies at the zone-boundary point k = (0.5, 0, 0.5): 30.6 mₑ along a, 100 along b and 160 along c, with a harmonic mean of 62. Their density-of-states mass, that of one band with both spins which would hold as many carriers as all their valleys do, is 20.0 mₑ. At the edge's own wavevector, the next band of its spin lies 0.04 eV lower. Among the states within 0.1 eV of the edge, that vertical distance falls to zero. The other spin's edge lies about 3.80 eV lower.", "The remaining notes are on the crystal's structure and ground state.", "The magnetic order is undecided, since the lowest states are too close to rank with confidence."], "on_the_method": {"known_error": "We have no test on magnets or on bands as narrow as its electrons' and holes', whose masses depend strongly on the functional and the U, and whose real carriers often hop as small polarons."}}, "run_times": {"this_property": ["r²SCAN+U single point with band energies, 6 runs (18 atoms, 128 k-points, spin-polarised): from 19 s (bands at 38 k-points) to 88 s (bands at 320 k-points) on 16 vCPUs (Intel Xeon), summing to 5.5 min.", "BoltzTraP2, band interpolation and Boltzmann transport (18 atoms, 6 bands, 385 irreducible k-points): 5 s on 4 vCPUs (Intel Xeon).", "Together these used 88 vCPU-minutes."]}}